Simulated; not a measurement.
{"formula": "YV2Ru2", "space_group": "I4/mmm", "property": "magnetic ordering temperature, exchange couplings and magnons", "method": {"name": "r²SCAN linear response, with a classical Monte Carlo", "program": "The DFT code and UppASD 6.0.2"}, "notes": ["The spins are turned slightly, with all the electrons free to relax, and the energy is mapped on E = −Σ J e·e over pairs of unit vectors, so a positive J favours parallel spins.", "The Curie–Weiss temperature is much rougher than an ordering temperature, and can have the wrong sign where couplings compete.", "A coupling's neighbours are the number of such pairs that an atom of its first site has, on average."], "caution": "Some of these results are doubtful; see the notes after them.", "values": {"neel_temperature_K": 169, "mean_field_temperature_K": 216, "curie_weiss_temperature_K": -32, "model_keeps_the_order": true, "magnon_bandwidth_meV": 395, "fastest_magnon_speed_km_per_s": 100, "slowest_magnon_speed_km_per_s": 75, "mean_spins_with_what_they_induce_μB": {"V": 0.42}, "chief_couplings": [{"pair": "V–V", "distance_Å": 2.92, "neighbours": 4, "spins": "opposed", "J_meV": -7.29}, {"pair": "V–V", "distance_Å": 4.13, "neighbours": 4, "spins": "parallel", "J_meV": 6.16}, {"pair": "V–V", "distance_Å": 5.16, "neighbours": 2, "spins": "opposed", "J_meV": 2.48}, {"pair": "V–V", "distance_Å": 5.84, "neighbours": 4, "spins": "parallel", "J_meV": -0.6}, {"pair": "V–V", "distance_Å": 6.53, "neighbours": 8, "spins": "opposed", "J_meV": 0.8}, {"pair": "V–V", "distance_Å": 6.61, "neighbours": 4, "spins": "opposed", "J_meV": -1.41}, {"pair": "V–V", "distance_Å": 6.61, "neighbours": 4, "spins": "opposed", "J_meV": 0.05}]}, "structure": {"cell": {"a": 4.129, "c": 10.312}, "sites": [["Y", "2a", 0, 0, 0], ["V", "4d", 0, 0.5, 0.25], ["Ru", "4e", 0, 0, 0.3746]], "relaxed_in": "r²SCAN", "starting_structure": "a calculated one from the Alexandria database"}, "ground_state": {"method": "r²SCAN", "program": "dft", "energy_above_hull_meV_per_atom": 74, "magnetic_order": "antiferromagnetic", "kind_of_order_is_decided_in_this_method": false}, "notes_on_the_results": {"notes": ["The state that began with all its spins parallel has lost its moments, and lies 3.1 meV per spin above this order in r²SCAN, which is far less than parallel spins do in the model. So its spins don't follow the model, and none of these values can be relied on.", "In this calculation it is a metal.", "All of one atom's couplings add up to: V +55.9 meV. In such a sum each counts as positive where it favours this order. The model fades them out between 12 and 24 Å, and each sum is of the faded ones, though the chief couplings are given whole. In the model, parallel spins lie 32 meV per spin above this order, with the structure held.", "In the model this order is stable against every small turn, so no spiral, canting or other order lies lower.", "Moments this small change their size as they turn, which the model leaves out, so the temperatures may be wrong by a factor of two or more.", "The magnons are from linear spin-wave theory without anisotropy. The higher magnons would be broadened by the electrons' spin flips. The model holds these small moments at a fixed size, so its magnons may be far off.", "The response is on a k-mesh of 1,125 points, with a smearing of 0.1 eV.", "A metal's distant couplings converge slowly. In our test on 142 metals of up to 16 atoms, by the force theorem, a k-mesh 1.5 times as fine, with the couplings faded out by 36 Å, changed the mean-field temperature by a median 1%. It changed those stiffnesses and magnon speeds that we would give as values by a median 3%, and one in ten by over 14%, and it reversed the order's stability against small turns in 9 of the metals.", "The remaining notes are on the crystal's structure and ground state.", "The magnetic order is undecided, since the lowest states are too close to rank with confidence. DFT often gives a metal weak moments that the real one lacks, so this one's may not be real."]}, "run_times": {"this_property": ["r²SCAN single point (5 atoms, 200 k-points, spin-polarised, light settings): 11 s on 4 vCPUs (Intel Xeon).", "r²SCAN single point with exchange couplings (5 atoms, 1,125 k-points, spin-polarised): 11 min on 8 vCPUs (Intel Xeon).", "UppASD, classical Heisenberg Monte Carlo temperature scan with the model's ground state and spin waves (2 spins and 1,316 couplings per cell, supercells of some thousands of spins): 4.1 min on 4 vCPUs (AMD EPYC).", "Together these used 1.7 vCPU-hours."]}}